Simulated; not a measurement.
{"material": "amorphous SiO₂/largely crystalline HfO₂ with an oxide layer of 75% Tl and 25% Al", "family": "dipole layers between amorphous silica and largely crystalline hafnia", "design": {"dopant": "Al", "codopant": "Tl", "share": 75}, "added_cations_1e14_per_cm2": {"Al": 1.81, "Tl": 5.44}, "method": "Learned potentials made this structure. NEP89 quenched the two films, and PET-MAD relaxed them, and then, with every mass set to 25 u, melted the middle of the stack at 5000 K, held it at 3200 K for 4.5 ps, cooled it to 1400 K in 9 ps and then to 100 K, and relaxed it. r²SCAN at 500 eV (PAW, Γ point, dipole correction) then relaxed it for up to 12 steps, towards 0.12 eV/Å. Atoms tagged 0 stayed where the potentials put them, and those tagged 2 moved as one body. The undoped stacks' and crystalline oxides' values were calculated beforehand in the DFT code, with the same PAW files. A threshold shift is the vacuum step of a blank, which is the same stack with a layer of HfO₂, less this stack's.", "check_against_measurements": "This method missed its check: for six elements, differences between mean shifts were 0.32 V off, where 0.25 was allowed and predicting no change gives 0.44. That supports a large change's direction, and not its size. The other quantities are unchecked. Measured with Al alone, in other stacks: +40 mV for each 10¹⁴/cm² (Suarez-Segovia et al., IEEE Electron Device Letters), and +0.12 V for 0.56 nm of its oxide (Zheng et al., IEEE Transactions on Electron Devices, 2022). No measured shift was compared for Tl.", "limits": "There is no silicon channel, gate metal or fixed charge, and the layer was put at the interface by hand. The potentials have no explicit long-range electrostatics. PET-MAD's energies favour large dipoles more than r²SCAN's do, so it probably exaggerates differences between layers. The slab's free faces can set its gap. The melt's height is fixed by an assumed volume for each oxide, which the added thickness mostly repeats.", "note": "This is one small glass. Its step scatters from glass to glass by 0.6 to 1.2 V, depending on the layer, so only the mean of many is a prediction. A state's shares are as the DFT code divides it among the atoms, and another division would give other shares.", "zero_of_the_shifts": "The blank only adds HfO₂ to HfO₂, which should shift nothing, yet its vacuum step lies 0.26 ± 0.05 V from that of the stack with no layer, for an unknown cause. So the zero of these shifts is unsure by about that much, and those from the blank were mostly more negative than the measured ones.", "threshold_shift_of_all_cells_V": {"mean": -1.077, "standard_error": 0.091, "cells": 123, "mean_from_the_stack_with_no_layer": -0.815}, "r2SCAN": {"vacuum_step_hafnia_less_silica_eV": -0.67, "slab_gap_eV": 3.273, "highest_filled_state_shares": {"Si": 0.0, "O": 0.75, "Hf": 0.04, "Al": 0.0, "Tl": 0.21}, "lowest_empty_state_shares": {"Si": 0.01, "O": 0.37, "Hf": 0.11, "Al": 0.01, "Tl": 0.5}, "threshold_shift_V": -0.748, "largest_force_left_eV_per_angstrom": 0.112, "dopants": {"Al": {"effective_coordination_number": 3.97, "oxygen_bond_angstrom": 1.78, "share_of_its_oxygens_on_Si": 0.75, "share_of_its_oxygens_on_Hf": 0.25}, "Tl": {"effective_coordination_number": 4.49, "oxygen_bond_angstrom": 2.738, "share_of_its_oxygens_on_Si": 0.48, "share_of_its_oxygens_on_Hf": 0.57}}, "Si_O_Si_bridges": 44, "oxygens_on_one_Si": 8, "O_O_bonds": 0}, "structure_from_the_learned_potentials": {"cell_angstrom": [10.5, 10.5, 29.0], "elements": "Si O O Si Si Si Si O O Si Si O Si O O O O O O Si O O Si O O O O Si O Si O Si O O O O O O Si O O O Si O Si O Si Si O Si O Si Si O O Si O O O O O O O Si O Si O O O O O O O O O Hf Hf Hf O O O Hf O Hf O Hf O Hf Hf Hf O O O Hf O O Hf Hf O O Hf Hf O O O Hf O O Hf O O Hf O O O O O Hf Hf O O Hf O O Hf O O Hf Hf O O O O O O O O O O O Hf O O O Al O Tl Tl O Tl Al Tl Tl O O O Tl O", "tags": "00011000001101010111011001100101111101110100111110001101111001001010101012121222221222212211211211212121112211121121212211221222211121121121112211111111111111", "positions_angstrom": [[0.76, 0.581, 5.904], [4.452, 4.374, 8.07], [8.65, 3.185, 6.793], [4.362, 3.241, 12.011], [9.676, 4.857, 10.523], [4.683, 7.5, 6.603], [5.706, 1.906, 5.996], [0.191, 9.733, 6.611], [2.17, 0.05, 5.251], [8.631, 1.666, 6.204], [5.928, 7.104, 10.427], [4.364, 7.473, 10.302], [9.533, 9.768, 7.753], [1.348, 7.312, 14.455], [4.379, 6.017, 5.991], [1.719, 4.785, 13.535], [1.183, 1.844, 6.829], [1.702, 0.3, 10.983], [0.176, 4.064, 11.522], [8.422, 0.717, 12.465], [5.341, 3.475, 5.732], [5.794, 10.26, 9.421], [6.775, 4.595, 11.901], [3.704, 10.429, 7.506], [3.813, 7.754, 7.959], [4.336, 10.056, 11.526], [10.143, 6.432, 10.479], [9.352, 4.511, 7.397], [2.787, 3.875, 6.093], [2.182, 6.364, 13.464], [4.206, 8.718, 5.613], [0.407, 3.901, 13.136], [10.323, 9.982, 9.146], [6.703, 5.168, 13.414], [9.245, 10.375, 13.677], [6.972, 0.276, 11.876], [7.197, 1.58, 5.454], [6.472, 8.392, 11.262], [3.25, 4.289, 9.201], [8.24, 4.705, 11.253], [8.646, 0.603, 7.446], [3.668, 3.94, 10.709], [1.56, 3.396, 7.041], [2.054, 3.38, 8.586], [3.132, 7.263, 9.302], [3.778, 6.484, 13.696], [0.822, 7.472, 10.881], [3.266, 0.722, 11.082], [1.774, 8.059, 9.686], [7.62, 7.162, 7.752], [9.89, 1.242, 5.211], [4.726, 0.668, 8.537], [5.897, 9.897, 11.027], [3.523, 1.858, 12.198], [8.622, 8.436, 7.749], [0.179, 10.258, 10.684], [6.984, 6.898, 9.211], [3.765, 1.33, 9.656], [5.977, 3.187, 11.672], [9.582, 4.357, 8.993], [0.354, 4.46, 6.762], [0.103, 8.816, 11.48], [4.675, 0.869, 5.277], [4.265, 4.461, 6.446], [9.517, 0.723, 11.238], [3.661, 10.243, 5.881], [2.59, 5.759, 9.236], [8.454, 5.859, 7.168], [1.826, 6.824, 11.934], [5.608, 1.663, 7.613], [0.689, 2.365, 13.576], [6.298, 7.531, 6.865], [2.363, 5.023, 19.641], [6.513, 1.566, 23.787], [7.656, 1.638, 19.447], [5.075, 1.565, 22.261], [9.532, 3.884, 16.066], [10.33, 5.061, 22.257], [6.187, 10.314, 21.974], [8.958, 5.059, 23.725], [3.661, 6.821, 21.782], [10.325, 1.565, 22.258], [10.04, 5.118, 20.111], [5.072, 8.566, 22.267], [3.659, 10.318, 21.779], [7.66, 10.314, 23.359], [8.919, 3.305, 21.774], [3.499, 6.751, 19.676], [7.663, 6.813, 23.359], [7.663, 3.31, 23.357], [1.945, 10.474, 18.399], [2.042, 6.985, 18.083], [3.701, 8.57, 23.739], [0.808, 5.29, 18.399], [4.838, 6.875, 18.169], [8.913, 6.815, 21.775], [3.6, 10.231, 19.605], [8.593, 10.312, 19.56], [1.261, 8.566, 23.786], [7.523, 4.955, 19.4], [2.41, 6.815, 23.364], [8.622, 3.335, 19.722], [6.196, 3.313, 21.966], [2.135, 2.687, 18.471], [7.753, 4.396, 16.61], [3.762, 3.426, 19.548], [0.946, 3.313, 21.966], [6.518, 5.061, 23.787], [0.557, 1.538, 18.192], [4.698, 9.904, 17.997], [8.422, 2.106, 13.289], [2.412, 3.313, 23.36], [5.001, 3.672, 18.018], [2.361, 8.545, 20.033], [0.939, 6.815, 21.973], [4.851, 8.566, 20.185], [0.937, 10.316, 21.973], [8.596, 6.757, 19.614], [2.408, 10.316, 23.363], [8.953, 8.565, 23.729], [5.283, 5.598, 15.81], [6.105, 8.521, 18.562], [3.703, 1.566, 23.735], [3.668, 3.312, 21.778], [6.17, 5.26, 17.549], [6.188, 6.816, 21.976], [1.266, 5.062, 23.786], [10.324, 8.566, 22.259], [5.079, 5.062, 22.262], [10.053, 6.944, 18.215], [7.364, 7.029, 17.899], [10.068, 8.612, 20.164], [8.909, 10.316, 21.772], [4.794, 5.134, 20.215], [4.45, 1.545, 20.069], [6.513, 8.564, 23.789], [0.722, 4.801, 16.486], [10.008, 1.869, 16.004], [1.26, 1.568, 23.788], [10.199, 1.496, 20.016], [0.898, 8.626, 18.69], [9.688, 4.444, 14.091], [3.707, 5.064, 23.731], [8.953, 1.56, 23.732], [9.811, 1.496, 14.279], [5.862, 5.681, 11.121], [2.827, 2.975, 15.384], [6.094, 1.424, 17.029], [7.545, 8.539, 20.019], [8.727, 6.772, 13.564], [5.07, 5.348, 14.125], [1.375, 9.571, 13.992], [3.627, 7.819, 16.027], [7.41, 9.925, 17.882], [4.297, 3.895, 13.475], [9.916, 3.386, 18.158], [8.735, 8.788, 16.211], [10.011, 10.153, 18.042]]}, "structure_after_r2SCAN": {"cell_angstrom": [10.5, 10.5, 29.0], "elements": "Si O O Si Si Si Si O O Si Si O Si O O O O O O Si O O Si O O O O Si O Si O Si O O O O O O Si O O O Si O Si O Si Si O Si O Si Si O O Si O O O O O O O Si O Si O O O O O O O O O Hf Hf Hf O O O Hf O Hf O Hf O Hf Hf Hf O O O Hf O O Hf Hf O O Hf Hf O O O Hf O O Hf O O Hf O O O O O Hf Hf O O Hf O O Hf O O Hf Hf O O O O O O O O O O O Hf O O O Al O Tl Tl O Tl Al Tl Tl O O O Tl O", "tags": "00011000001101010111011001100101111101110100111110001101111001001010101012121222221222212211211211212121112211121121212211221222211121121121112211111111111111", "positions_angstrom": [[0.76, 0.581, 5.904], [4.452, 4.374, 8.07], [8.65, 3.185, 6.793], [4.328, 3.32, 12.036], [9.62, 4.908, 10.518], [4.683, 7.5, 6.603], [5.706, 1.906, 5.996], [0.191, 9.733, 6.611], [2.17, 0.05, 5.251], [8.631, 1.666, 6.204], [5.901, 7.135, 10.43], [4.329, 7.502, 10.304], [9.533, 9.768, 7.753], [1.167, 7.486, 14.221], [4.379, 6.017, 5.991], [1.598, 4.935, 13.581], [1.183, 1.844, 6.829], [1.696, 0.347, 10.98], [0.138, 4.165, 11.535], [8.396, 0.806, 12.465], [5.341, 3.475, 5.732], [5.789, 10.266, 9.421], [6.748, 4.677, 11.976], [3.704, 10.429, 7.506], [3.813, 7.754, 7.959], [4.325, 10.106, 11.53], [10.048, 6.497, 10.398], [9.352, 4.511, 7.397], [2.787, 3.875, 6.093], [2.076, 6.491, 13.35], [4.206, 8.718, 5.613], [0.323, 4.012, 13.164], [10.308, 10.02, 9.143], [6.622, 5.312, 13.463], [9.198, 10.558, 13.741], [6.959, 0.302, 11.888], [7.197, 1.58, 5.454], [6.447, 8.422, 11.264], [3.242, 4.303, 9.191], [8.193, 4.769, 11.262], [8.646, 0.603, 7.446], [3.67, 3.969, 10.689], [1.56, 3.396, 7.041], [2.054, 3.38, 8.586], [3.107, 7.275, 9.291], [3.661, 6.666, 13.59], [0.758, 7.508, 10.786], [3.265, 0.779, 11.084], [1.732, 8.079, 9.603], [7.62, 7.162, 7.752], [9.89, 1.242, 5.211], [4.726, 0.668, 8.537], [5.884, 9.93, 11.034], [3.519, 1.916, 12.193], [8.622, 8.436, 7.749], [0.169, 10.31, 10.678], [6.956, 6.92, 9.207], [3.765, 1.349, 9.644], [5.952, 3.262, 11.752], [9.582, 4.357, 8.993], [0.354, 4.46, 6.762], [0.096, 8.853, 11.446], [4.675, 0.869, 5.277], [4.265, 4.461, 6.446], [9.506, 0.761, 11.252], [3.661, 10.243, 5.881], [2.578, 5.77, 9.199], [8.454, 5.859, 7.168], [1.762, 6.781, 11.781], [5.608, 1.663, 7.613], [0.587, 2.485, 13.624], [6.298, 7.531, 6.865], [1.868, 5.406, 19.644], [5.98, 1.953, 23.802], [7.171, 2.006, 19.422], [4.542, 1.952, 22.276], [9.146, 4.2, 16.054], [9.797, 5.447, 22.272], [5.654, 10.701, 21.99], [8.425, 5.446, 23.74], [3.128, 7.207, 21.797], [9.792, 1.951, 22.274], [9.534, 5.495, 20.121], [4.539, 8.953, 22.282], [3.126, 10.705, 21.794], [7.127, 10.7, 23.374], [8.386, 3.692, 21.789], [3.011, 7.132, 19.679], [7.13, 7.199, 23.375], [7.13, 3.696, 23.372], [1.476, 10.862, 18.434], [1.564, 7.381, 18.092], [3.169, 8.957, 23.754], [0.31, 5.684, 18.423], [4.378, 7.204, 18.162], [8.38, 7.202, 21.79], [3.125, 10.615, 19.619], [8.111, 10.672, 19.566], [0.728, 8.952, 23.802], [7.041, 5.307, 19.405], [1.877, 7.202, 23.379], [8.16, 3.686, 19.726], [5.663, 3.7, 21.981], [1.664, 3.074, 18.468], [7.372, 4.741, 16.628], [3.27, 3.807, 19.573], [0.414, 3.699, 21.981], [5.986, 5.448, 23.802], [0.085, 1.908, 18.185], [4.236, 10.285, 18.014], [8.32, 2.236, 13.206], [1.879, 3.699, 23.376], [4.499, 4.059, 18.021], [1.867, 8.93, 20.064], [0.406, 7.201, 21.988], [4.351, 8.931, 20.184], [0.404, 10.702, 21.988], [8.101, 7.13, 19.641], [1.875, 10.703, 23.378], [8.421, 8.952, 23.745], [4.939, 5.83, 15.773], [5.613, 8.879, 18.567], [3.17, 1.952, 23.751], [3.135, 3.698, 21.793], [5.766, 5.587, 17.567], [5.655, 7.202, 21.991], [0.733, 5.449, 23.802], [9.791, 8.952, 22.274], [4.546, 5.449, 22.278], [9.564, 7.341, 18.252], [6.899, 7.39, 17.895], [9.559, 9.007, 20.176], [8.376, 10.702, 21.788], [4.286, 5.52, 20.228], [3.957, 1.928, 20.087], [5.981, 8.951, 23.805], [0.232, 5.246, 16.499], [9.717, 2.195, 16.039], [0.728, 1.955, 23.803], [9.697, 1.894, 20.025], [0.427, 9.019, 18.725], [9.546, 4.535, 14.058], [3.174, 5.45, 23.747], [8.42, 1.946, 23.747], [9.648, 1.74, 14.314], [5.83, 5.726, 11.14], [2.713, 3.541, 15.712], [5.693, 1.767, 17.073], [7.033, 8.904, 20.032], [8.926, 7.066, 13.522], [4.943, 5.524, 14.069], [1.344, 9.816, 13.958], [3.353, 8.001, 15.954], [6.956, 10.251, 17.878], [4.187, 4.056, 13.446], [9.464, 3.753, 18.156], [8.277, 8.994, 16.278], [9.541, 10.533, 18.06]]}, "run_times": ["melt and quench of 2 cells with the learned potential PET-MAD, 64 runs (158 atoms): 2,006 to 5,754 s each on 4 vCPUs (AMD EPYC, Intel Xeon).", "r²SCAN relaxation, 123 runs (158 atoms): 98 to 1,261 s each on 16 vCPUs (AMD EPYC, Intel Xeon).", "HSE06 single point, 4 runs (158 atoms): 378 to 661 s each on 16 vCPUs (AMD EPYC, Intel Xeon)."]}